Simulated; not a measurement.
{"subject": "Diffusion of Si in place of Al, with one Al vacancy, along the coincidence interface of Al-terminated θ-CuAl2(001) with O-terminated α-quartz SiO2(0001)", "series": ["Vacancies, alone or with a guest, diffusing along the coincidence interface of Al-terminated θ-CuAl2(001) with O-terminated α-quartz SiO2(0001), in which the moving element changes", "Diffusion of Si in place of Al, with one Al vacancy, along interfaces of CuAl2 (θ phase), in which the liner or cap changes"], "method": "Plane-wave PAW r²SCAN, at a cutoff of 540 eV, with no spin–orbit coupling, zero-point energy, tunnelling or entropy. The periodic cell has 175 sites and one defect, 8.5 Å from its images. Its size is fixed, as are the atoms at its second interface, 12.2 Å away through the CuAl2 and 10.4 Å on the other side. The perfect crystal's cell has 96 sites, and meshes that are about as dense. A learned potential proposed the defect's forms and the hops between them, some of several atoms at once, from 4.5 Å into the CuAl2, where heights are negative, to 1.0 Å beyond the interface. The guest wasn't tried on the sites of the SiO2 or inside that, where it may lie lower. An optimiser of ours then relaxed on r²SCAN's forces the forms that might be lowest, and the forms and saddles of the lowest routes, aiming at 0.03 eV/Å, on 4 k-points and with a Gaussian smearing of 0.25 eV. Those runs had no spin. It passed by those of the host's hops that the potential, corrected by the case's DFT results, put about 0.3 eV or more under their route's top. For some lesser hop it found only a path that stays under the route's top, and no saddle. Hops in which atoms pass from site to site in a ring round the cell, or that take an antisite about half its width from the rest of the defect, were left out. Each relaxed hop was traced from end to end, in steps that move no atom by more than about 1 Å, so a short one may have no points but its ends and its top. No frequencies were calculated. Each energy is a single point on 22 k-points, with a search for lower electronic states, extrapolated from a smearing of 0.15 eV. There the program solves a few k-points and interpolates to the rest, and the search's trials take a coarser mesh. The other methods are such single points on r²SCAN's deciding structures, on 22 k-points, scaled to their own volume of CuAl2: PBEsol (510 eV, lengths × 1.0011) and RPBE (510 eV, lengths × 1.0199). Lengths, charges and moments are r²SCAN's. A route is a chain of hops that carries Si on without end, at least partly along the named direction, and its migration barrier is its highest point over that defect's lowest form. A guest and its vacancy or extra atom travel together, within about half the cell's width, so routes on which they part are left out. Of the host's atoms only Al was sent from site to site, so forms and routes with antisites weren't sought, though any that turned up count. They could raise or lower the barrier. Each migration barrier counts from the lowest state in its own cell, so where the interface binds the mover it can have a higher one than the crystal and still carry more.", "known_errors": "In random cases without a gap, a second search, twice as hard and on another potential, changed the easiest direction's value by 0.03 eV on average (2% of the mean value), and by over 0.1 eV in 4 of 32, and the other direction's by 0.02 eV on average (1% of the mean value), and by over 0.1 eV in 3 of 32. In tests, mostly of metals' grain boundaries, a new search in a cell of about twice the area changed the easiest direction's value by 0.15 eV on average (8% of the mean value), and by over 0.1 eV in 7 of 12, and the other direction's by 0.13 eV on average (6% of the mean value), and by over 0.1 eV in 3 of 11. One ordered boundary or interface at 0 K isn't a real one, which is more disordered and has many routes. ", "lab_check": "This sort missed its lab check, of activation energies along wires' interfaces. Differences between liners or caps were off by 0.39 eV, or 128% of their measured size. Real liners and caps are often amorphous, and ours are crystals.", "clean_interface": {"method": "r²SCAN", "surface_cells_of_wire_and_partner": [3, 5], "angle_between_their_shortest_lattice_vectors_deg": 15.0, "wire_strain_percent": 0, "partner_principal_strains_percent": [3.5, -0.4], "wire_thickness_A": 12.2, "partner_thickness_A": 10.4, "wire_atoms_in_a_full_layer": 18, "wire_atoms_added_at_the_interface": 0, "wires_outer_layers": [{"atoms": 18, "spacing_from_the_partners_first_layer_A": 1.9}], "pairs_across_the_interface": {"Al-O": {"shortest_A": 1.76, "within_2.24_A": {"pairs_per_nm2": 16.7, "mean_A": 1.89}}, "Al-Si": {"shortest_A": 2.87}, "Cu-O": {"shortest_A": 3.07}, "Cu-Si": {"shortest_A": 4.09}}, "work_of_parting_one_layer_within_the_wire_J_m2": 2.42, "partner": "Every layer of it has distorted, by 0.38 to 1.07 Å.", "found_by": "learned potentials' searches over translations and the number of the wire's formula units, with the lowest forms relaxed in r²SCAN. The orientation and termination were chosen, and the interface was kept sharp."}, "doubts": ["Some of these results are doubtful; see the notes after them."], "in_the_perfect_crystal": [{"defect": "Si in place of Al, with one Al vacancy", "searched": {"PET-MAD": {"starts": 122, "forms": 25, "paths": 82}, "r²SCAN": {"forms": 12, "paths": 3, "further_tops_looked_at": 2}}, "forms": [{"form": "A", "Si": {"neighbours_A": {"Cu": [2.46, 2.46, 2.53, 2.53], "Al": [2.58, 2.8, 2.8]}, "next_atom_beyond_those_A": 3.11, "Voronoi_volume_A3": 15.4, "from_the_nearest_Al_site_A": 0.06, "Bader_charge_e": -0.72}, "emptiest_Al_site_before_it_was_emptied": {"neighbours_A": {"Cu": [2.56, 2.56, 2.56, 2.56], "Al": [2.7, 2.85, 2.85, 3.07, 3.07, 3.07, 3.07, 3.19, 3.19, 3.19, 3.19]}, "next_atom_beyond_those_A": 4.24, "Voronoi_volume_A3": 15.6}, "nearest_atom_to_that_site_now_A": 2.58, "Si_to_that_A": 3.14, "over_the_lowest_form_eV": {"r²SCAN": 0.0}}, {"form": "B", "Si": {"neighbours_A": {"Cu": [2.48, 2.51, 2.52, 2.52], "Al": [2.56, 2.81, 2.85, 3.12]}, "next_atom_beyond_those_A": 3.12, "Voronoi_volume_A3": 15.8, "from_the_nearest_Al_site_A": 0.05, "Bader_charge_e": -0.7}, "emptiest_Al_site_before_it_was_emptied": {"neighbours_A": {"Cu": [2.56, 2.56, 2.56, 2.56], "Al": [2.7, 2.85, 2.85, 3.07, 3.07, 3.07, 3.07, 3.19, 3.19, 3.19, 3.19]}, "next_atom_beyond_those_A": 4.24, "Voronoi_volume_A3": 15.6}, "nearest_atom_to_that_site_now_A": 2.55, "Si_to_that_A": 3.02, "over_the_lowest_form_eV": {"r²SCAN": 0.02}}, {"form": "C", "Si": {"neighbours_A": {"Cu": [2.47, 2.48, 2.54, 2.54], "Al": [2.57]}, "next_atom_beyond_those_A": 2.84, "Voronoi_volume_A3": 15.4, "from_the_nearest_Al_site_A": 0.07, "Bader_charge_e": -0.68}, "emptiest_Al_site_before_it_was_emptied": {"neighbours_A": {"Cu": [2.56, 2.56, 2.56, 2.56], "Al": [2.7, 2.85, 2.85, 3.07, 3.07, 3.07, 3.07, 3.19, 3.19, 3.19, 3.19]}, "next_atom_beyond_those_A": 4.24, "Voronoi_volume_A3": 15.6}, "nearest_atom_to_that_site_now_A": 2.57, "Si_to_that_A": 3.13, "over_the_lowest_form_eV": {"r²SCAN": 0.04}}, {"form": "D", "Si": {"neighbours_A": {"Cu": [2.48, 2.48, 2.53, 2.53], "Al": [2.58]}, "next_atom_beyond_those_A": 2.84, "Voronoi_volume_A3": 15.9, "from_the_nearest_Al_site_A": 0.05, "Bader_charge_e": -0.59}, "emptiest_Al_site_before_it_was_emptied": {"neighbours_A": {"Cu": [2.56, 2.56, 2.56, 2.56], "Al": [2.7, 2.85, 2.85, 3.07, 3.07, 3.07, 3.07, 3.19, 3.19, 3.19, 3.19]}, "next_atom_beyond_those_A": 4.24, "Voronoi_volume_A3": 15.6}, "nearest_atom_to_that_site_now_A": 2.51, "Si_to_that_A": 2.81, "over_the_lowest_form_eV": {"r²SCAN": 0.07}}], "main_hops": [{"hop": 1, "between_forms": ["one that isn't listed", "one that isn't listed"], "atoms_that_move_A": [["Al", 2.64]], "Al_at_the_top": {"neighbours_A": {"Cu": [2.33, 2.33]}, "next_atom_beyond_those_A": 2.77, "Voronoi_volume_A3": 19.0, "Bader_charge_e": 1.24}, "top_over_the_lowest_form_eV": {"r²SCAN": 0.67}}, {"hop": 2, "between_forms": ["D", "D"], "atoms_that_move_A": [["Si", 2.76]], "Si_at_the_top": {"neighbours_A": {"Cu": [2.26, 2.26], "Al": [2.57, 2.57]}, "next_atom_beyond_those_A": 3.06, "Voronoi_volume_A3": 18.5, "Bader_charge_e": -0.69}, "top_over_its_two_ends_eV": {"r²SCAN": [0.68, 0.68]}, "top_over_the_lowest_form_eV": {"r²SCAN": 0.75}}], "lowest_route_in_any_direction": {"hops_in_a_repeat": 10, "repeat_A": 4.8, "highest_hop": 2, "migration_barrier_eV": {"r²SCAN": 0.75, "PBEsol": 0.78, "RPBE": 0.7}}}], "at_the_interface": [{"defect": "Si in place of Al, with one Al vacancy", "searched": {"PET-MAD": {"starts": 700, "forms": 481, "paths": 611}, "r²SCAN": {"forms": 26, "paths": 17, "further_tops_looked_at": 33}}, "forms": [{"form": "A", "Si": {"height_A": -1.55, "neighbours_A": {"Cu": [2.38, 2.44], "Al": [2.46, 2.6, 2.6, 2.67, 2.7, 2.75]}, "next_atom_beyond_those_A": 3.29, "Voronoi_volume_A3": 16.5, "from_the_nearest_Al_site_A": 0.79}, "emptiest_Al_site_before_it_was_emptied": {"height_A": -1.21, "neighbours_A": {"O": [1.86]}, "next_atom_beyond_those_A": 2.31, "Voronoi_volume_A3": 14.5}, "nearest_atom_to_that_site_now_A": 2.07, "Si_to_that_A": 2.53, "host_atoms_well_off_their_sites": 2, "over_the_lowest_form_eV": {"r²SCAN": 0.0}}, {"form": "B", "Si": {"height_A": -1.47, "neighbours_A": {"Cu": [2.34, 2.36], "Al": [2.46, 2.6, 2.71, 2.75]}, "next_atom_beyond_those_A": 3.28, "Voronoi_volume_A3": 19.3, "from_the_nearest_Al_site_A": 0.81}, "emptiest_Al_site_before_it_was_emptied": {"height_A": -1.21, "neighbours_A": {"O": [1.86]}, "next_atom_beyond_those_A": 2.31, "Voronoi_volume_A3": 14.5}, "nearest_atom_to_that_site_now_A": 1.94, "Si_to_that_A": 3.39, "host_atoms_well_off_their_sites": 2, "over_the_lowest_form_eV": {"r²SCAN": 0.23}}, {"form": "C", "Si": {"height_A": -1.8, "neighbours_A": {"Cu": [2.49, 2.57], "Al": [2.7, 2.72, 2.74, 2.74, 2.76]}, "next_atom_beyond_those_A": 3.62, "Voronoi_volume_A3": 20.7, "from_the_nearest_Al_site_A": 2.36}, "antisites": ["Si on Cu, 2.5 Å from the empty site"], "atoms_between_sites": ["Al", "Al", "Al", "Cu", "O"], "element_of_the_empty_site": "Al", "emptiest_Al_site_before_it_was_emptied": {"height_A": -0.89, "neighbours_A": {"O": [2.0]}, "next_atom_beyond_those_A": 2.52, "Voronoi_volume_A3": 17.3}, "nearest_atom_to_that_site_now_A": 2.15, "Si_to_that_A": 2.55, "host_atoms_well_off_their_sites": 5, "over_the_lowest_form_eV": {"r²SCAN": 1.63}}, {"form": "D", "Si": {"height_A": -1.56, "neighbours_A": {"Cu": [2.4, 2.49], "Al": [2.49, 2.56, 2.58, 2.62]}, "next_atom_beyond_those_A": 3.49, "Voronoi_volume_A3": 19.4, "from_the_nearest_Al_site_A": 0.91}, "emptiest_Al_site_before_it_was_emptied": {"height_A": -3.37, "neighbours_A": {"Cu": [2.46, 2.5, 2.61, 2.66], "Al": [2.74, 2.82, 2.94, 3.02, 3.05, 3.06]}, "next_atom_beyond_those_A": 3.16, "Voronoi_volume_A3": 16.3}, "nearest_atom_to_that_site_now_A": 2.51, "Si_to_that_A": 2.51, "over_the_lowest_form_eV": {"r²SCAN": 1.64}}, {"form": "E", "Si": {"height_A": -1.55, "neighbours_A": {"Cu": [2.42], "Al": [2.49, 2.55, 2.57, 2.59, 2.62]}, "next_atom_beyond_those_A": 3.29, "Voronoi_volume_A3": 19.3, "from_the_nearest_Al_site_A": 1.21}, "emptiest_Al_site_before_it_was_emptied": {"height_A": -0.89, "neighbours_A": {"O": [2.0]}, "next_atom_beyond_those_A": 2.52, "Voronoi_volume_A3": 17.3}, "nearest_atom_to_that_site_now_A": 2.12, "Si_to_that_A": 3.93, "host_atoms_well_off_their_sites": 5, "over_the_lowest_form_eV": {"r²SCAN": 1.75}}], "main_hops": [{"hop": 1, "between_forms": ["C", "E"], "atoms_that_move_A": [["Si", 1.64]], "Si_at_the_top": {"height_A": -1.76, "neighbours_A": {"Cu": [2.37, 2.77], "Al": [2.55, 2.56, 2.77, 2.89, 3.0]}, "next_atom_beyond_those_A": 3.15, "Voronoi_volume_A3": 20.0}, "top_over_its_two_ends_eV": {"r²SCAN": [0.26, 0.13]}, "top_over_the_lowest_form_eV": {"r²SCAN": 1.89}}, {"hop": 2, "between_forms": ["E", "one that isn't listed"], "atoms_that_move_A": [["Cu", 2.47], ["Al", 1.59], ["Al", 1.02]], "Cu_at_the_top": {"height_A": -2.22, "neighbours_A": {"Al": [2.3, 2.41, 2.44], "Si": [2.32]}, "next_atom_beyond_those_A": 2.69, "Voronoi_volume_A3": 18.4}, "top_over_the_lowest_form_eV": {"r²SCAN": 1.96}}, {"hop": 3, "between_forms": ["one that isn't listed", "one that isn't listed"], "atoms_that_move_A": [["Al", 3.03]], "Al_at_the_top": {"height_A": -2.99, "neighbours_A": {"Cu": [2.4, 2.48], "Al": [2.61, 2.75, 2.86, 2.95]}, "next_atom_beyond_those_A": 3.15, "Voronoi_volume_A3": 20.0}, "top_over_the_lowest_form_eV": {"r²SCAN": 2.11}}, {"hop": 4, "between_forms": ["B", "D"], "atoms_that_move_A": [["Al", 2.88], ["Al", 2.48], ["Al", 1.79]], "Al_at_the_top": {"height_A": -3.0, "neighbours_A": {"Cu": [2.45, 2.46, 2.81], "Al": [2.6, 2.81, 2.84]}, "next_atom_beyond_those_A": 3.18, "Voronoi_volume_A3": 19.3}, "top_over_its_two_ends_eV": {"r²SCAN": [1.9, 0.49]}, "top_over_the_lowest_form_eV": {"r²SCAN": 2.13}}], "lowest_route_along_[010]": {"hops_in_a_repeat": 17, "repeat_A": {"[010]": 6.0, "[-100]": 6.0}, "highest_hop": 4, "migration_barrier_eV": {"r²SCAN": 2.13, "PBEsol": 1.9, "RPBE": 2.0}}, "lowest_route_along_[-100]": {"hops_in_a_repeat": 17, "repeat_A": {"[010]": 6.0, "[-100]": 6.0}, "highest_hop": 4, "migration_barrier_eV": {"r²SCAN": 2.13, "PBEsol": 1.9, "RPBE": 2.0}}}], "result": {"in the perfect crystal": {"migration_barrier_eV": {"r²SCAN": 0.75, "PBEsol": 0.78, "RPBE": 0.7}}, "along [010]": {"migration_barrier_eV": {"r²SCAN": 2.13, "PBEsol": 1.9, "RPBE": 2.0}}, "along [-100]": {"migration_barrier_eV": {"r²SCAN": 2.13, "PBEsol": 1.9, "RPBE": 2.0}}, "segregation_energy_eV_negative_if_bound": {"r²SCAN": -2.05, "PBEsol": -1.56, "RPBE": -2.03}, "easiest_top_over_the_lowest_state_in_the_perfect_crystal_eV": {"r²SCAN": 0.08, "PBEsol": 0.33, "RPBE": -0.03}, "easiest_direction_less_the_perfect_crystal_eV": {"r²SCAN": 1.38, "PBEsol": 1.12, "RPBE": 1.29}, "agreement": "The methods agree on the sign. In r²SCAN, PBEsol and RPBE the migration barrier is higher along the interface. They span 0.26 eV, or 19% of the largest.", "with_the_segregation_energy_counted": {"about": "That difference plus the segregation energy is the change in the activation energy of the flux that this defect carries, while it's dilute and in equilibrium with the perfect crystal. A strongly bound one soon fills its sites, and then gains less. Another defect may carry more.", "easiest_direction_less_the_perfect_crystal_eV": {"r²SCAN": -0.67, "PBEsol": -0.45, "RPBE": -0.74}, "agreement": "The methods agree on the sign. In r²SCAN, PBEsol and RPBE that flux has a lower activation energy along the interface. They span 0.29 eV, or 39% of the largest."}, "log10_rates": {"about": "The common logarithm of (kT/h) exp(−E/kT), per second, with that migration barrier as E. The prefactor is assumed, and entropies and correlation are left out, so it may be off by a few powers of ten. It's for a defect that is already there.", "at_100_C": {"easiest direction": {"r²SCAN": -15.9, "PBEsol": -12.8, "RPBE": -14.1, "spread": 3.1}, "perfect crystal": {"r²SCAN": 2.8, "PBEsol": 2.4, "RPBE": 3.4, "spread": 1.0}}, "at_400_C": {"easiest direction": {"r²SCAN": -2.8, "PBEsol": -1.1, "RPBE": -1.8, "spread": 1.7}, "perfect crystal": {"r²SCAN": 7.5, "PBEsol": 7.3, "RPBE": 7.9, "spread": 0.6}}}}, "structures": {"of": "Si in place of Al, with one Al vacancy, at the interface, relaxed in r²SCAN", "cell_A": [[6.0007, 6.0007, 0.0], [-12.0015, 6.0007, 0.0], [0.117, 0.6609, 22.6178]], "interface_at_z_A": 11.31, "symbols": "Cu Cu Cu Cu Cu Cu Si Si Si Si Si O O O O O O O O O O Al Al Al Al Al Al Al Al Al Al Al Al Cu Cu Cu Cu Cu Cu Cu Cu Cu Cu Cu Cu Cu Cu Cu Cu Cu Cu Cu Cu Cu Cu Cu Cu O O O O O O O O O O Si Si Si Si Si O O O O O O O O O O Si Si Si Si Si O O O O O O O O O O Si Si Si Si Si O O O O O O O O O O Si Si Si Si Si O O O O O O O O O O Al Al Al Al Al Al Al Al Al Al Al Al Al Al Al Al Al Al Al Al Al Al Al Al Al Al Al Al Al Al Al Al Al Al Al Al Al Al Al Al Al Al Al Al Al Al Si", "lowest_form_A": [[-5.81, 2.96, 0.87], [-3.74, 4.12, 1.24], [-5.97, 8.11, 0.37], [-9.64, 8.01, 22.04], [0.27, 1.27, 0.82], [2.13, 6.31, 22.44], [-8.95, 5.58, 20.03], [0.97, 8.28, 19.82], [-7.19, 10.13, 20.23], [-3.84, 6.82, 20.08], [-0.74, 3.49, 20.2], [-2.27, 10.51, 21.09], [2.0, 7.92, 21.02], [-5.87, 10.19, 21.18], [-2.44, 6.66, 20.94], [0.51, 3.32, 21.2], [-0.46, 8.73, 20.32], [-8.46, 9.69, 21.11], [-5.09, 6.61, 21.02], [-2.03, 3.93, 21.16], [-10.15, 6.34, 20.8], [-5.55, 5.51, 0.09], [-1.92, 8.59, 21.19], [-2.03, 5.48, 22.26], [-4.16, 9.25, 1.24], [-5.25, 11.64, 22.08], [-7.88, 6.96, 1.01], [-7.92, 4.22, 0.27], [0.62, 3.66, 0.05], [-0.19, 6.17, 0.82], [4.25, 6.04, 0.82], [3.24, 3.54, 0.2], [-3.19, 2.9, 22.27], [-4.2, 6.75, 1.75], [-2.0, 7.81, 1.09], [-9.87, 5.68, 1.41], [-7.16, 9.7, 1.94], [1.93, 7.04, 1.82], [-1.16, 3.61, 1.74], [-7.11, 3.72, 4.27], [-4.17, 6.68, 4.3], [-7.15, 9.67, 4.4], [-10.2, 6.72, 4.12], [-1.14, 3.77, 4.25], [1.81, 6.75, 4.29], [-4.17, 6.71, 6.71], [-1.16, 9.7, 6.66], [-10.18, 6.69, 6.6], [-7.2, 9.7, 6.82], [1.86, 6.72, 6.72], [-1.11, 3.74, 6.66], [-1.18, 9.65, 9.0], [-4.24, 6.78, 9.22], [-7.16, 9.81, 9.42], [-10.16, 6.6, 8.99], [-1.16, 3.67, 9.05], [2.0, 6.88, 9.14], [-2.13, 10.12, 12.36], [2.05, 5.11, 11.83], [-6.32, 7.78, 12.4], [-2.9, 3.81, 11.74], [-11.45, 6.37, 11.93], [-5.44, 3.48, 12.1], [4.06, 7.01, 11.77], [-4.63, 9.7, 11.57], [-0.37, 4.94, 11.96], [-8.83, 7.59, 11.72], [-4.15, 3.99, 12.82], [-0.74, 0.76, 12.87], [-3.56, 9.63, 12.83], [0.87, 5.39, 12.92], [-7.8, 7.79, 12.99], [-3.97, 10.66, 14.01], [0.67, 6.87, 13.51], [-8.18, 9.21, 13.67], [-4.21, 5.55, 13.25], [-0.4, 2.1, 13.67], [-3.91, 3.03, 14.11], [4.98, 5.54, 13.86], [-3.52, 8.09, 13.34], [1.02, 4.31, 14.12], [-8.12, 6.65, 14.07], [-8.91, 5.52, 14.9], [1.15, 7.86, 14.72], [-7.46, 10.22, 14.7], [-3.82, 6.78, 14.22], [0.06, 3.19, 14.79], [-7.79, 4.53, 15.5], [2.05, 6.95, 15.67], [-6.24, 9.45, 15.42], [-2.48, 6.31, 15.01], [0.86, 2.46, 15.96], [-0.09, 8.51, 15.54], [3.52, 4.7, 15.83], [-4.98, 7.1, 15.29], [-1.25, 3.95, 15.3], [-9.8, 6.19, 16.05], [-0.87, 9.62, 16.44], [2.73, 5.85, 16.63], [-5.65, 8.2, 16.27], [-1.95, 5.19, 16.06], [-10.46, 7.36, 16.93], [-1.89, 8.92, 17.52], [1.58, 5.07, 17.46], [-6.82, 7.44, 17.09], [-3.19, 4.52, 16.84], [-11.62, 6.7, 17.85], [-5.8, 4.56, 17.21], [3.77, 6.72, 17.5], [-4.51, 8.8, 17.26], [-0.88, 5.94, 17.0], [-9.3, 8.05, 17.82], [-4.36, 4.64, 17.94], [4.95, 6.8, 18.59], [-3.31, 9.22, 18.23], [0.24, 5.69, 18.14], [-7.79, 7.8, 18.35], [-3.44, 10.74, 18.72], [0.75, 7.05, 18.8], [-7.09, 9.12, 18.97], [-4.06, 6.06, 18.68], [-1.14, 2.19, 19.37], [-4.26, 3.45, 19.0], [4.7, 5.63, 19.64], [-3.4, 8.38, 19.66], [-0.44, 4.7, 19.19], [-7.85, 6.63, 19.47], [-3.0, 8.57, 3.34], [-5.22, 4.76, 3.09], [-0.22, 7.73, 3.12], [-8.07, 5.74, 3.3], [2.73, 2.89, 3.22], [-5.05, 10.51, 3.36], [-6.13, 7.7, 3.09], [3.78, 5.64, 3.34], [-3.2, 2.84, 3.26], [0.83, 4.8, 3.0], [-0.31, 1.65, 3.14], [-2.24, 5.66, 2.86], [-6.21, 5.78, 5.52], [-2.08, 7.6, 5.6], [-3.17, 4.69, 5.46], [-5.11, 8.74, 5.56], [-6.25, 11.79, 5.49], [-8.15, 7.67, 5.51], [-3.21, 10.63, 5.48], [0.9, 2.74, 5.43], [-0.17, 5.76, 5.47], [-2.11, 1.7, 5.51], [2.74, 4.62, 5.62], [-5.1, 2.79, 5.49], [-3.26, 8.76, 7.87], [-5.08, 4.65, 7.82], [-0.15, 7.65, 7.86], [-8.15, 5.72, 7.79], [-9.29, 8.76, 7.92], [-5.17, 10.69, 7.84], [-6.11, 7.84, 7.99], [3.9, 5.75, 7.92], [-3.18, 2.82, 7.83], [0.86, 4.78, 7.98], [-0.14, 1.7, 7.88], [-2.21, 5.67, 7.92], [-1.97, 7.51, 9.96], [-1.84, 5.09, 10.9], [-5.55, 8.21, 10.86], [-5.33, 11.08, 10.55], [-8.12, 7.5, 10.01], [-10.53, 7.72, 11.06], [0.72, 4.06, 10.62], [-2.55, 2.37, 10.57], [3.36, 5.57, 10.68], [-6.89, 3.77, 11.27], [-6.35, 5.82, 9.76]], "top_of_the_easiest_route_A": [[-5.81, 2.96, 0.87], [-3.74, 4.12, 1.24], [-5.97, 8.11, 0.37], [-9.64, 8.01, 22.04], [0.27, 1.27, 0.82], [2.13, 6.31, 22.44], [-8.95, 5.58, 20.03], [0.97, 8.28, 19.82], [-7.19, 10.13, 20.23], [-3.84, 6.82, 20.08], [-0.74, 3.49, 20.2], [-2.27, 10.51, 21.09], [2.0, 7.92, 21.02], [-5.87, 10.19, 21.18], [-2.44, 6.66, 20.94], [0.51, 3.32, 21.2], [-0.46, 8.73, 20.32], [-8.46, 9.69, 21.11], [-5.09, 6.61, 21.02], [-2.03, 3.93, 21.16], [-10.15, 6.34, 20.8], [-5.55, 5.51, 0.09], [-1.92, 8.59, 21.19], [-2.03, 5.48, 22.26], [-4.16, 9.25, 1.24], [-5.25, 11.64, 22.08], [-7.88, 6.96, 1.01], [-7.92, 4.22, 0.27], [0.62, 3.66, 0.05], [-0.19, 6.17, 0.82], [4.25, 6.04, 0.82], [3.24, 3.54, 0.2], [-3.19, 2.9, 22.27], [-4.19, 6.74, 1.76], [-2.0, 7.81, 1.09], [-9.87, 5.68, 1.42], [-7.17, 9.65, 1.96], [1.93, 7.01, 1.82], [-1.16, 3.55, 1.74], [-7.1, 3.67, 4.19], [-4.16, 6.63, 4.37], [-7.14, 9.62, 4.43], [-10.19, 6.65, 4.13], [-1.16, 3.67, 4.23], [1.8, 6.67, 4.28], [-4.12, 6.66, 6.83], [-1.17, 9.6, 6.54], [-10.12, 6.59, 6.66], [-7.18, 9.61, 6.87], [1.86, 6.61, 6.72], [-1.1, 3.58, 6.6], [-0.76, 9.68, 8.79], [-3.94, 6.9, 9.44], [-7.16, 9.75, 9.45], [-9.93, 6.32, 9.07], [-1.22, 3.64, 8.98], [1.91, 6.65, 9.25], [-2.3, 10.18, 11.87], [2.35, 5.32, 12.25], [-6.28, 7.68, 12.45], [-2.71, 3.94, 11.8], [-11.37, 6.48, 11.87], [-5.28, 4.0, 11.52], [4.16, 7.07, 11.69], [-4.8, 9.71, 11.66], [-0.18, 5.04, 11.75], [-8.76, 7.62, 11.71], [-4.11, 4.18, 12.65], [-0.67, 0.82, 12.82], [-3.53, 9.68, 12.73], [0.91, 5.44, 12.92], [-7.77, 7.81, 13.0], [-3.85, 10.69, 13.94], [0.47, 6.89, 13.51], [-8.1, 9.25, 13.65], [-4.2, 5.68, 13.19], [-0.42, 2.16, 13.65], [-4.21, 3.11, 13.84], [5.1, 5.56, 13.77], [-3.37, 8.17, 13.31], [0.9, 4.37, 14.14], [-8.12, 6.71, 14.12], [-8.89, 5.56, 14.91], [1.04, 7.92, 14.64], [-7.43, 10.31, 14.65], [-3.78, 6.88, 14.2], [0.0, 3.22, 14.8], [-7.78, 4.57, 15.52], [2.1, 7.11, 15.53], [-6.23, 9.56, 15.45], [-2.48, 6.33, 15.0], [0.83, 2.48, 15.95], [-0.12, 8.55, 15.58], [3.52, 4.85, 15.71], [-4.96, 7.23, 15.24], [-1.33, 3.92, 15.35], [-9.85, 6.18, 16.04], [-0.9, 9.64, 16.48], [2.71, 5.98, 16.52], [-5.67, 8.27, 16.25], [-2.01, 5.2, 16.06], [-10.5, 7.37, 16.92], [-1.93, 8.93, 17.52], [1.53, 5.18, 17.29], [-6.85, 7.48, 17.04], [-3.3, 4.55, 16.78], [-11.66, 6.72, 17.83], [-5.86, 4.58, 17.28], [3.71, 6.78, 17.49], [-4.56, 8.81, 17.3], [-0.98, 5.95, 17.04], [-9.32, 8.05, 17.8], [-4.39, 4.65, 17.95], [4.91, 6.81, 18.57], [-3.34, 9.23, 18.24], [0.22, 5.7, 18.1], [-7.8, 7.81, 18.32], [-3.47, 10.75, 18.73], [0.73, 7.04, 18.81], [-7.1, 9.1, 18.98], [-4.06, 6.06, 18.69], [-1.17, 2.18, 19.39], [-4.26, 3.45, 18.99], [4.67, 5.61, 19.6], [-3.41, 8.39, 19.68], [-0.38, 4.66, 19.16], [-7.86, 6.62, 19.44], [-3.04, 8.52, 3.34], [-5.22, 4.76, 3.08], [-0.23, 7.65, 3.13], [-8.06, 5.71, 3.28], [2.74, 2.8, 3.21], [-5.05, 10.46, 3.38], [-6.13, 7.65, 3.12], [3.77, 5.57, 3.33], [-3.26, 2.83, 3.28], [0.82, 4.73, 2.99], [-0.3, 1.57, 3.15], [-2.24, 5.62, 2.87], [-6.13, 5.66, 5.52], [-2.09, 7.5, 5.55], [-3.16, 4.65, 5.53], [-5.12, 8.65, 5.61], [-6.2, 11.7, 5.54], [-8.14, 7.59, 5.48], [-3.2, 10.57, 5.48], [0.92, 2.63, 5.44], [-0.2, 5.65, 5.43], [-2.1, 1.57, 5.4], [2.77, 4.54, 5.62], [-5.06, 2.74, 5.52], [-3.06, 8.71, 7.93], [-5.72, 5.38, 10.18], [-0.27, 7.42, 7.67], [-7.86, 5.77, 7.66], [-9.24, 8.62, 8.01], [-5.12, 10.56, 7.87], [-5.94, 7.8, 8.14], [3.92, 5.65, 8.0], [-2.88, 2.32, 7.84], [0.84, 4.6, 7.8], [-0.04, 1.59, 7.96], [-3.72, 4.73, 8.31], [-1.73, 5.18, 10.75], [-5.51, 8.16, 10.93], [-5.43, 11.09, 10.59], [-7.9, 7.34, 10.03], [-8.35, 4.68, 10.19], [-10.4, 7.78, 10.95], [0.73, 4.08, 10.38], [-2.47, 2.4, 10.6], [3.36, 5.47, 10.82], [0.63, 8.54, 10.32], [-1.65, 7.51, 9.79]]}, "notes_on_the_results": {"doubts": ["For Si in place of Al, with one Al vacancy, at the interface: in this narrow cell it can travel through its periodic image, by a closed row of displaced atoms or by leaving a part of itself behind, which is no lone defect's route. Such forms, and the hops whose proposed paths do so, were set aside. ", "For Si in place of Al, with one Al vacancy, at the interface: its route along [010] passes a form with an atom on another element's site, and such routes weren't sought systematically.", "For Si in place of Al, with one Al vacancy, at the interface: its route along [-100] passes a form with an atom on another element's site, and such routes weren't sought systematically.", "For Si in place of Al, with one Al vacancy, at the interface: its highest hop along [010] moves 3 atoms at once, by 7.2 Å in all, in a cell only 8.5 Å wide, so its barrier may depend on that width.", "For Si in place of Al, with one Al vacancy, at the interface: its highest hop along [-100] moves 3 atoms at once, by 7.2 Å in all, in a cell only 8.5 Å wide, so its barrier may depend on that width."]}, "run_times": ["search for forms and paths on the learned potential PET-MAD, 3 runs (174 atoms): 32 to 8,401 s each on 16 vCPUs (AMD EPYC 9755, Intel Xeon).", "r²SCAN relaxations of forms, paths and saddles in the DFT code, 23 runs (174 atoms): 10 to 240 s each on one H100.", "force constants on the learned potential PET-MAD, from which DFT's optimiser starts, 14 runs (174 atoms): 66 to 598 s each on 8 vCPUs (AMD EPYC, AMD EPYC 9755, Intel Xeon).", "search for forms and paths on the learned potential PET-MAD, 26 runs (95 to 174 atoms): 2 to 2,013 s each on 8 vCPUs (AMD EPYC, AMD EPYC 9755, Intel Xeon).", "r²SCAN single point, with a search for lower electronic states, in the DFT code, 9 runs (174 atoms): 36 to 50 s each on one H100.", "PBEsol stresses of the perfect crystal, for its lattice, in the DFT code (6 atoms): 51 s on 16 vCPUs (AMD EPYC).", "PBEsol single point, with a search for lower electronic states, in the DFT code, 3 runs (174 atoms): 21 to 23 s each on one H100.", "RPBE stresses of the perfect crystal, for its lattice, in the DFT code (6 atoms): 49 s on 16 vCPUs (AMD EPYC).", "RPBE single point, with a search for lower electronic states, in the DFT code, 3 runs (174 atoms): 23 to 32 s each on one H100.", "r²SCAN single point, with a search for lower electronic states, in the DFT code (175 atoms): 35 s on one H200.", "PBEsol single point, with a search for lower electronic states, in the DFT code (175 atoms): 23 s on one H200.", "RPBE single point, with a search for lower electronic states, in the DFT code (175 atoms): 29 s on one H200.", "r²SCAN relaxations of forms, paths and saddles in the DFT code, 11 runs (95 atoms): 130 to 375 s each on 8 vCPUs (AMD EPYC 9755).", "r²SCAN single point, with a search for lower electronic states, in the DFT code, 7 runs (95 to 96 atoms): 426 to 615 s each on 8 vCPUs (AMD EPYC, AMD EPYC 9755).", "PBEsol single point, with a search for lower electronic states, in the DFT code, 4 runs (95 to 96 atoms): 225 to 347 s each on 8 vCPUs (AMD EPYC 9755, Intel Xeon).", "RPBE single point, with a search for lower electronic states, in the DFT code, 4 runs (95 to 96 atoms): 214 to 378 s each on 8 vCPUs (AMD EPYC 9755, Intel Xeon)."]}